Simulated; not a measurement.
{"formula": "GeSeS", "space_group": "P2_1/c", "property": "point defect", "of": {"defect": "Se on Ge's site"}, "method": {"name": "r²SCAN+rVV10 supercell at one k-point, searched from several starting structures in PBEsol, corrected for its size, and set against HSE06's band edges", "program": "VASP 6.6.1, with our DFT code for the band edges and the permittivity, and pydefect 0.10.1 for the correction", "known_error": "This sort of defect wasn't checked systematically, but donors' levels deeper than 0.1 eV were 0.4 eV from measured ones on average, and anion vacancies' 0.6 eV; formation energies were 0.5 eV off for Schottky and Frenkel pairs, nearly all in halides, and a like calculation of neutral oxygen vacancies was 0.8 eV off."}, "notes": ["Charges from +2 to 0 were calculated, in a supercell of 48 atoms whose images lie 11.5 Å apart. There, at one mean-value k-point, away from Γ, VASP relaxed eleven defect structures with PBEsol, and then, with r²SCAN+rVV10, the best at each charge that the defect held. A relaxation stops, often at its first step in the second functional, once it is predicted to gain under 4 meV more in the first or 8 meV in the second, and that gain is counted. One that runs out of steps may have up to 50 meV left. The size correction (after Kumagai and Oba) uses a static permittivity of 5.7 to 8.2 by axis.", "The remaining notes are on the crystal's structure and ground state.", "The gap in r²SCAN+rVV10 is typically 20 to 30% too narrow, by our tests."], "caution": "Some of these results are doubtful; see the notes after them.", "values": {"host_band_gap_eV": 2.61, "stable_charges": [2, 0], "further_charges_may_be_stable": true, "transition_levels": [{"charges": "+2/0", "above_valence_band_eV": 0.7, "below_conduction_band_eV": 1.91}], "formation_energy_with_fermi_level_at_valence_band_top_eV": {"+2": 0.1, "+1": 1.04, "0": 1.5}, "formation_energy_with_fermi_level_in_mid_gap_eV": 1.5, "growth_for_these_energies": {"favours_the_defect": "most", "chemical_potentials_from_elements_at_0_K_eV": {"Se": 0.0, "Ge": -0.9}, "in_equilibrium_with": ["the phases into which the crystal would decompose, in its place", "elemental Se", "solid GeSe₂ from the Materials Project"]}, "opposite_growth": {"chemical_potentials_from_elements_at_0_K_eV": {"Se": -0.42, "Ge": -0.07}, "in_equilibrium_with": ["the phases into which the crystal would decompose, in its place", "solid GeSe₂ from the Materials Project", "solid GeSe from Alexandria"], "adds_to_formation_energy_eV": 1.26}, "capture_of_a_carrier": {"charge_before": 2, "captures": "electron", "zero_phonon_line_eV": 1.67, "relaxation_energy_eV": 0.48, "mean_phonon_energy_meV": 23, "huang_rhys_factor": 20.4, "classical_barrier_to_nonradiative_capture_eV": 0.75, "emission_peak_if_radiative_eV": 1.19, "emission_width_at_300_K_eV": 0.38}}, "structure": {"cell": {"a": 6.207, "b": 8.434, "c": 5.989, "beta": 99.86}, "sites": [["Ge", "4e", 0.1269, 0.1388, 0.1275], ["Se", "4e", 0.2529, 0.6076, 0.5073], ["S", "4e", 0.2533, 0.1385, 0.4985]], "relaxed_in": "r²SCAN+rVV10", "starting_structure": "a calculated one, made by putting other elements into a structure from the Materials Project or the Crystallography Open Database and relaxing it with the learned potential PET-OMat"}, "ground_state": {"method": "r²SCAN+rVV10", "program": "our DFT code", "energy_above_hull_meV_per_atom": 7, "magnetic_order": "none"}, "notes_on_the_results": {"notes": ["Aligned by the mean electrostatic potential, HSE06's valence-band top lies 0.32 eV below r²SCAN+rVV10's, and its conduction-band bottom 0.32 eV above r²SCAN+rVV10's, whose gap is 1.97 eV with the supercell's settings. Unless it is said below, a deep level stays put while those edges move, so its depth changes by that edge's shift.", "The level (+2/0) takes more than one electron at once (negative U), and there the charge +1 lies 0.24 eV higher.", "At a charge of +2, it has 2 S at 2.21 Å and 1 Se at 2.39 Å, where Ge had 2 S at 2.23 Å and 2 Se at 2.37 Å (of which 1 Se is now 3.49 Å away), and lies 0.5 Å off the site, and one Se atom has moved 1.4 Å away from the defect's site, and two Se have formed a bond of 2.36 Å. At a charge of 0, it has 2 S at 2.27 to 2.50 Å and 2 Se at 2.42 to 2.62 Å, where Ge had 2 S at 2.23 Å and 2 Se at 2.37 Å, and lies 0.6 Å off the site.", "These energies put the crystal 7 meV per atom above its competing phases of other formulas, which is within the functional's error, so it is taken as level with them, which narrows the chemical potentials' range or fixes them.", "At a charge of +2 the defect can capture an electron from the conduction-band bottom, which frees 1.67 eV. The atoms then move, by 6.1 amu^½ Å in mass-weighted distance, and give 0.48 eV to phonons, so the emission peaks at 1.19 eV. By the forces that set off that motion, the phonons' mean energy is 23 meV, and so the Huang–Rhys factor is 20. That makes the band 0.25 eV wide at half its height in the cold, and 0.38 eV at 300 K. The two states' parabolas cross 0.75 eV up, which is the classical barrier to capture without light. Any error in HSE06's gap passes into these energies. This capture is at the level (+2/+1), 0.94 eV above the valence-band top and 1.67 eV below the conduction-band bottom. That isn't among the levels above, since the state at a charge of +1 misses being stable by 0.24 eV where it comes nearest. In that state, with one unpaired electron and 83% of the atoms' spin on two Se and two S, it has 2 S at 2.28 Å and 1 Se at 2.57 Å, where Ge had 2 S at 2.23 Å and 2 Se at 2.37 Å (of which 1 Se is now 3.50 Å away), and one Se atom has moved 1.3 Å away from the defect's site, and two Se have formed a bond of 2.39 Å. Stiff modes rule the phonons' mean energy, so the Huang–Rhys factor is a lower bound. In our tests in GaN, this method's emission peaks were 0.15 to 0.9 eV too low.", "No run was made at a negative charge, since the search stops where PBEsol shows no level of the defect's own for more electrons, so such a state isn't ruled out.", "Only the nearest neighbours are listed, so longer bonds may be left out. HSE06 often makes so wide a gap too narrow, by a few tenths of an eV or, in the widest, by over 2 eV, so levels may lie further from one edge or both than is given, and one just inside the true gap may be missed. The edges' error also passes into the formation energies of charged states, and of those with a shallow or localised carrier."]}, "run_times": {"this_property": ["Our DFT code, r²SCAN single point, 2 runs (12 atoms): 9 s (36 k-points) and 17 s (126 k-points) on 4 vCPUs (AMD EPYC).", "Our DFT code, r²SCAN single point with band energies, 2 runs (12 atoms, 36 k-points): 8 s (bands at 56 k-points) and 12 s (bands at 95 k-points) on 16 vCPUs (AMD EPYC).", "Our DFT code, r²SCAN single point with band energies, 3 runs (12 atoms): from 13 s (36 k-points, bands at 30 k-points) to 17 s (60 k-points, bands at 4 k-points) on 4 vCPUs (AMD EPYC), summing to 46 s.", "Our DFT code, HSE06 single point with band energies (12 atoms, 45 k-points, bands at 6 k-points): 2.6 min on 16 vCPUs (AMD EPYC).", "Our DFT code, r²SCAN DFPT Γ-point phonons, permittivity and Born charges with their ground state (12 atoms, 60 k-points, further k-points of its own for the field's response): 53 s on 16 vCPUs (AMD EPYC).", "pydefect, finite-size charge corrections, 10 runs: 2 to 3 s each on 4 vCPUs (AMD EPYC), summing to 24 s.", "Its runs, timed or not, include those on the perfect crystal, and any on an element, but not those behind its hull of competing phases."]}}